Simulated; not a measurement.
{"material": "amorphous Be₀.₆Ge₀.₄O₁.₂N₀.₁₃ on InAs", "family": "amorphous insulators on silicon, germanium and other cubic channels", "design": {"channel": "InAs", "host": "Be", "guest": "Ge", "share": 0.4, "nitrogen": 0.1}, "what": "one periodic stack of amorphous Be₀.₆Ge₀.₄O₁.₂N₀.₁₃ and InAs(001), with two interfaces", "formula": "Be51In48As40Ge34N12O113", "method": "A stack is periodic, with two abrupt interfaces on InAs(001), and has no native oxide, interlayer, hydrogen or fixed charge. Both of the channel's faces end in In. The insulator has just enough extra anions to take the electrons of the faces' cut bonds. The insulator was melted and quenched between the faces by the learned potential PET-MAD, with every mass set to 25 u, under restraints that keep the channel whole, its back bonds free of anions, the anions apart and the film unpolarised. Then r²SCAN relaxed it for up to about eight steps at one k-point, with the channel's inner planes held, and lined up the two sides by the potentials at their atoms. The insulator's edges are medians over 6 cells of the glass alone, which PET-MAD quenched and r²SCAN relaxed. They are from PBE0 with 1/ε∞ of exact exchange, in one snapshot of PET-MAD's zero-point and 300 K vibrations. The channel's edges are HSE06's at r²SCAN's lattice, with the valence edge raised as spin–orbit coupling raises r²SCAN's. The code is our DFT code, but for the channel's lattice and spin–orbit shift and the glass's ε∞, which are VASP's.", "check_against_measurements": {"summary": "This method failed its check, against internal photoemission from one group on 12 channels and photoemission from seven groups on silicon. Between channels, a change in the insulator's conduction edge over the channel's valence edge was 0.68 eV off (root mean square), where 0.5 was allowed and predicting no change gives 0.70. A change of insulator was 0.69 eV off for electrons, against 0.64, and 0.87 for holes, against 0.92. Without silica, both were about twice as far off as predicting no change. Against internal photoemission, the conduction edges of insulators other than silica lay 0.5 eV too low on silicon, on average, and 0.5 eV too high on germanium. Barriers for holes were 0.7 eV too high on average, and Al₂O₃'s and HfO₂'s on silicon 0.9 to 2.3 eV too high. Nine of the alloy channels weren't compared, SiGe among them. The channel's gap, which the barrier for electrons subtracts, is unchecked, as are the density, the permittivity and the bonds.", "properties": {}}, "caveats": ["The potential feels no long-range field, and it sets where the ions near the interface end up, and so the interface's dipole. Melting eight pairs again in r²SCAN moved their mean barriers by up to 0.7 eV, and the standard errors leave that out.", "A stack has a gap if r²SCAN gives it over 0.3 eV at its one k-point. The others are averaged in, and the mean is unsound if they are the majority.", "By our own rule, a cell is partly crystallised if its cations' strongest Bragg peak is over half a perfect crystal's. Glassy ones have 0.15 to 0.4 of it, and some lie between.", "The hybrid's gaps of these glasses can miss those of real films by about 2 eV either way. Silica's is 9.9 eV against a measured 8.9 (Afanas'ev and Stesmans, 2000)."], "this_stack": {"electron_barrier_ev": 3.27, "hole_barrier_ev": 2.431, "r2scan_gap_at_one_k_point_ev": 0.904}, "mean_of_all_stacks": {"electron_barrier_ev": 2.622, "hole_barrier_ev": 3.079, "percent_with_a_gap": 80.0}, "partly_crystallised": false, "strongest_bragg_peak_of_the_cations": 0.119, "mean_atom_of_the_channel_faces": {"bonds_to_insulator_anions": 2.25, "bonds_to_insulator_cations": 0.375, "bonds_along_the_face": 0.0, "share_with_under_four_bonds": 0.0}, "largest_force_left_ev_angstrom": 0.231, "quench_ps": 14.7, "structure_from_learned_potential": {"lattice_angstrom": [[12.219, 0.0, 0.0], [0.0, 12.219, 0.0], [0.0, 0.0, 33.553]], "sites_fractional": [["In", 0.0494, 0.0211, 0.4667], ["In", 0.2413, 0.2344, 0.4661], ["In", 0.9842, 0.4814, 0.4535], ["In", 0.278, 0.7803, 0.4557], ["In", 0.5145, 0.0197, 0.4615], ["In", 0.7588, 0.2506, 0.446], ["In", 0.526, 0.5461, 0.4577], ["In", 0.7537, 0.761, 0.4327], ["As", 0.1299, 0.3683, 0.4115], ["As", 0.3791, 0.1334, 0.4146], ["As", 0.1318, 0.8845, 0.4131], ["As", 0.3844, 0.6395, 0.4093], ["As", 0.6202, 0.3873, 0.4129], ["As", 0.8946, 0.1145, 0.4106], ["As", 0.6183, 0.9009, 0.4034], ["As", 0.8887, 0.6218, 0.4053], ["In", 0.0044, 0.2524, 0.3645], ["In", 0.2571, 0.0084, 0.3652], ["In", 0.011, 0.7584, 0.3633], ["In", 0.2498, 0.4993, 0.3664], ["In", 0.4993, 0.2543, 0.3654], ["In", 0.7623, 0.0111, 0.3621], ["In", 0.5041, 0.7575, 0.3617], ["In", 0.7498, 0.4989, 0.3631], ["As", 0.125, 0.125, 0.3186], ["As", 0.375, 0.375, 0.3186], ["As", 0.125, 0.625, 0.3186], ["As", 0.375, 0.875, 0.3186], ["As", 0.625, 0.125, 0.3186], ["As", 0.875, 0.375, 0.3186], ["As", 0.625, 0.625, 0.3186], ["As", 0.875, 0.875, 0.3186], ["In", 0.0, 0.0, 0.2731], ["In", 0.25, 0.25, 0.2731], ["In", 0.0, 0.5, 0.2731], ["In", 0.25, 0.75, 0.2731], ["In", 0.5, 0.0, 0.2731], ["In", 0.75, 0.25, 0.2731], ["In", 0.5, 0.5, 0.2731], ["In", 0.75, 0.75, 0.2731], ["As", 0.125, 0.375, 0.2276], ["As", 0.375, 0.125, 0.2276], ["As", 0.125, 0.875, 0.2276], ["As", 0.375, 0.625, 0.2276], ["As", 0.625, 0.375, 0.2276], ["As", 0.875, 0.125, 0.2276], ["As", 0.625, 0.875, 0.2276], ["As", 0.875, 0.625, 0.2276], ["In", 0.0, 0.25, 0.1821], ["In", 0.25, 0.0, 0.1821], ["In", 0.0, 0.75, 0.1821], ["In", 0.25, 0.5, 0.1821], ["In", 0.5, 0.25, 0.1821], ["In", 0.75, 0.0, 0.1821], ["In", 0.5, 0.75, 0.1821], ["In", 0.75, 0.5, 0.1821], ["As", 0.125, 0.125, 0.1366], ["As", 0.375, 0.375, 0.1366], ["As", 0.125, 0.625, 0.1366], ["As", 0.375, 0.875, 0.1366], ["As", 0.625, 0.125, 0.1366], ["As", 0.875, 0.375, 0.1366], ["As", 0.625, 0.625, 0.1366], ["As", 0.875, 0.875, 0.1366], ["In", 0.9909, 0.0087, 0.0913], ["In", 0.2519, 0.2498, 0.0909], ["In", 0.0058, 0.4944, 0.0907], ["In", 0.2632, 0.7407, 0.0913], ["In", 0.5068, 0.9907, 0.0898], ["In", 0.7464, 0.2573, 0.0916], ["In", 0.5043, 0.4982, 0.0908], ["In", 0.7528, 0.7553, 0.0887], ["As", 0.1278, 0.3722, 0.0419], ["As", 0.3853, 0.1248, 0.0485], ["As", 0.144, 0.8926, 0.055], ["As", 0.3975, 0.6265, 0.0414], ["As", 0.6421, 0.3901, 0.0426], ["As", 0.8759, 0.1474, 0.044], ["As", 0.6356, 0.8817, 0.0359], ["As", 0.8984, 0.6371, 0.0461], ["In", 0.032, 0.2244, 0.9925], ["In", 0.2272, 0.0344, 0.0033], ["In", 0.0492, 0.759, 0.0081], ["In", 0.2871, 0.476, 0.0023], ["In", 0.5049, 0.2589, 0.0051], ["In", 0.7341, 0.0556, 0.9946], ["In", 0.5571, 0.7146, 0.9901], ["In", 0.7775, 0.5235, 0.9986], ["O", 0.5878, 0.3946, 0.7867], ["Ge", 0.326, 0.6014, 0.5333], ["Be", 0.4965, 0.4557, 0.7683], ["Ge", 0.189, 0.6606, 0.7243], ["Be", 0.7526, 0.1642, 0.7118], ["Be", 0.7219, 0.5416, 0.9216], ["Be", 0.543, 0.9114, 0.6091], ["O", 0.149, 0.189, 0.5783], ["Be", 0.5068, 0.9283, 0.6825], ["Ge", 0.3343, 0.369, 0.8212], ["Ge", 0.9281, 0.2794, 0.8018], ["O", 0.0724, 0.8103, 0.6336], ["Be", 0.5211, 0.375, 0.6395], ["Be", 0.9549, 0.5027, 0.9283], ["Ge", 0.7529, 0.7528, 0.8726], ["Ge", 0.5936, 0.9335, 0.8866], ["Be", 0.6678, 0.8808, 0.6598], ["Ge", 0.6376, 0.7872, 0.5075], ["O", 0.9775, 0.2924, 0.8548], ["O", 0.2289, 0.7615, 0.6876], ["O", 0.7975, 0.3267, 0.792], ["Ge", 0.5813, 0.8423, 0.8026], ["O", 0.1045, 0.4014, 0.5807], ["Be", 0.2822, 0.0194, 0.5245], ["O", 0.7476, 0.0101, 0.5413], ["Ge", 0.3342, 0.5299, 0.621], ["Be", 0.5509, 0.0712, 0.7874], ["Be", 0.6464, 0.2931, 0.6813], ["N", 0.321, 0.4852, 0.5691], ["O", 0.4391, 0.2837, 0.5248], ["Ge", 0.3539, 0.8716, 0.8528], ["O", 0.5453, 0.8313, 0.6456], ["Be", 0.0336, 0.741, 0.6723], ["O", 0.7951, 0.6247, 0.6125], ["Be", 0.8226, 0.9451, 0.5094], ["O", 0.0237, 0.266, 0.5214], ["O", 0.5369, 0.7322, 0.7746], ["Be", 0.0909, 0.5069, 0.6675], ["O", 0.1555, 0.1299, 0.8869], ["O", 0.6835, 0.9515, 0.616], ["Be", 0.8262, 0.8129, 0.7037], ["O", 0.9338, 0.0816, 0.8731], ["O", 0.7076, 0.3016, 0.5407], ["N", 0.3568, 0.2401, 0.8387], ["O", 0.4207, 0.6491, 0.6215], ["Be", 0.0032, 0.6115, 0.54], ["Ge", 0.9881, 0.8141, 0.8301], ["O", 0.5577, 0.2512, 0.8959], ["O", 0.8335, 0.5761, 0.6827], ["O", 0.6396, 0.6782, 0.4725], ["O", 0.0758, 0.6289, 0.5779], ["O", 0.3011, 0.7195, 0.5648], ["Ge", 0.4534, 0.6702, 0.7395], ["O", 0.3756, 0.3463, 0.98], ["O", 0.0405, 0.5483, 0.9588], ["O", 0.6401, 0.4244, 0.9141], ["Be", 0.3744, 0.7637, 0.5995], ["O", 0.9995, 0.5035, 0.6332], ["O", 0.0447, 0.039, 0.9886], ["O", 0.5193, 0.0197, 0.9188], ["O", 0.4388, 0.7124, 0.6907], ["Be", 0.8761, 0.0581, 0.7692], ["Be", 0.0317, 0.621, 0.8684], ["O", 0.7694, 0.8557, 0.7407], ["Be", 0.0913, 0.7474, 0.5897], ["Ge", 0.1301, 0.9908, 0.7807], ["O", 0.7581, 0.6184, 0.8846], ["N", 0.2146, 0.4367, 0.8501], ["Ge", 0.7768, 0.6448, 0.5606], ["Be", 0.224, 0.7918, 0.5358], ["O", 0.7172, 0.5209, 0.545], ["Be", 0.998, 0.8932, 0.548], ["O", 0.2412, 0.3067, 0.9218], ["Be", 0.5265, 0.3786, 0.8943], ["Be", 0.9096, 0.2703, 0.5018], ["Be", 0.3109, 0.2483, 0.9567], ["O", 0.8156, 0.1471, 0.5929], ["Be", 0.0831, 0.2816, 0.6749], ["Ge", 0.6858, 0.2844, 0.9193], ["O", 0.0521, 0.9329, 0.9126], ["O", 0.2993, 0.7889, 0.8183], ["O", 0.9238, 0.7809, 0.7854], ["Be", 0.3613, 0.9495, 0.6024], ["Be", 0.1086, 0.2875, 0.6067], ["O", 0.1973, 0.5356, 0.6371], ["O", 0.4165, 0.0508, 0.5146], ["O", 0.8451, 0.9673, 0.8043], ["O", 0.7882, 0.0677, 0.736], ["Be", 0.9326, 0.2307, 0.8964], ["N", 0.1735, 0.0995, 0.5015], ["O", 0.3816, 0.4572, 0.7864], ["Be", 0.0983, 0.5195, 0.6016], ["O", 0.318, 0.0106, 0.8563], ["N", 0.0342, 0.3852, 0.7918], ["N", 0.5065, 0.873, 0.8487], ["O", 0.6237, 0.9599, 0.6947], ["Ge", 0.0747, 0.0274, 0.8715], ["Be", 0.8167, 0.8494, 0.7821], ["Ge", 0.8341, 0.9861, 0.8561], ["O", 0.3904, 0.9139, 0.6998], ["O", 0.0604, 0.7019, 0.9022], ["N", 0.0303, 0.5129, 0.5106], ["O", 0.1052, 0.8297, 0.5541], ["O", 0.0782, 0.1792, 0.7021], ["O", 0.7135, 0.7949, 0.8221], ["Ge", 0.8597, 0.5096, 0.6371], ["Be", 0.6963, 0.9625, 0.7344], ["Be", 0.2592, 0.1371, 0.5884], ["O", 0.9399, 0.7597, 0.7004], ["O", 0.8358, 0.4873, 0.9411], ["O", 0.1837, 0.9686, 0.6822], ["O", 0.9207, 0.9225, 0.5888], ["O", 0.2876, 0.0223, 0.5738], ["O", 0.4274, 0.061, 0.7846], ["O", 0.9658, 0.997, 0.6601], ["O", 0.8095, 0.2469, 0.9042], ["Be", 0.3534, 0.804, 0.6782], ["O", 0.3183, 0.9551, 0.9581], ["O", 0.9678, 0.5793, 0.7515], ["Be", 0.306, 0.3057, 0.6364], ["O", 0.6697, 0.8244, 0.9074], ["O", 0.8239, 0.1717, 0.5009], ["O", 0.2002, 0.1804, 0.9718], ["Be", 0.1947, 0.8546, 0.6546], ["O", 0.0333, 0.6736, 0.8285], ["O", 0.514, 0.5398, 0.732], ["Ge", 0.0703, 0.4057, 0.8447], ["Ge", 0.1013, 0.3968, 0.5287], ["O", 0.3558, 0.2071, 0.6096], ["O", 0.3904, 0.4066, 0.6427], ["Be", 0.4011, 0.0352, 0.9387], ["Ge", 0.3127, 0.8105, 0.9464], ["O", 0.835, 0.0183, 0.947], ["Be", 0.0111, 0.6815, 0.7778], ["Ge", 0.9643, 0.9687, 0.9552], ["O", 0.553, 0.2442, 0.6453], ["Be", 0.9916, 0.81, 0.9134], ["O", 0.948, 0.9462, 0.5104], ["N", 0.4517, 0.5351, 0.5127], ["Ge", 0.6632, 0.2803, 0.7781], ["O", 0.7586, 0.7942, 0.6657], ["O", 0.5657, 0.143, 0.5666], ["O", 0.125, 0.7335, 0.7634], ["O", 0.2905, 0.8123, 0.8953], ["Ge", 0.8534, 0.2516, 0.6291], ["O", 0.072, 0.625, 0.688], ["O", 0.5231, 0.8696, 0.5009], ["N", 0.888, 0.8368, 0.873], ["O", 0.6251, 0.163, 0.8016], ["O", 0.1942, 0.1115, 0.7951], ["Ge", 0.704, 0.1581, 0.5327], ["Be", 0.1461, 0.2114, 0.9227], ["Be", 0.2779, 0.9435, 0.7154], ["Be", 0.111, 0.1763, 0.5356], ["O", 0.2566, 0.5342, 0.9337], ["O", 0.7015, 0.0196, 0.8699], ["O", 0.2361, 0.9139, 0.7581], ["O", 0.6045, 0.1448, 0.4931], ["O", 0.4462, 0.7681, 0.9504], ["Be", 0.9371, 0.6307, 0.7085], ["N", 0.7986, 0.3886, 0.613], ["O", 0.6623, 0.2479, 0.7259], ["Be", 0.2482, 0.7879, 0.7777], ["O", 0.4511, 0.8722, 0.5762], ["O", 0.6344, 0.1906, 0.9613], ["Ge", 0.06, 0.464, 0.7467], ["Ge", 0.4395, 0.4128, 0.5458], ["O", 0.0234, 0.9929, 0.7447], ["O", 0.4675, 0.0164, 0.627], ["O", 0.0539, 0.4051, 0.6985], ["Be", 0.5874, 0.5251, 0.6913], ["Ge", 0.7966, 0.0017, 0.5921], ["O", 0.2249, 0.3625, 0.5055], ["O", 0.1915, 0.5221, 0.7416], ["O", 0.6038, 0.4123, 0.673], ["O", 0.1864, 0.2999, 0.6453], ["Ge", 0.3301, 0.1118, 0.8169], ["Ge", 0.4926, 0.1518, 0.6131], ["Be", 0.5233, 0.1562, 0.9254], ["Ge", 0.6924, 0.4063, 0.575], ["N", 0.1994, 0.7342, 0.9707], ["Ge", 0.2831, 0.4252, 0.8985], ["O", 0.9471, 0.1484, 0.7883], ["O", 0.9928, 0.2634, 0.6343], ["O", 0.0195, 0.2439, 0.9313], ["Ge", 0.0603, 0.0428, 0.6953], ["O", 0.2977, 0.8826, 0.5115], ["Ge", 0.1436, 0.6302, 0.9393], ["O", 0.3171, 0.6899, 0.7531], ["O", 0.2325, 0.6719, 0.5008], ["O", 0.9533, 0.8225, 0.9599], ["O", 0.7545, 0.8574, 0.4874], ["O", 0.6127, 0.9598, 0.7758], ["Be", 0.9866, 0.9106, 0.6298], ["Be", 0.4279, 0.9104, 0.5309], ["O", 0.895, 0.6824, 0.5371], ["Be", 0.7375, 0.6699, 0.6606], ["N", 0.0807, 0.9321, 0.829], ["O", 0.7714, 0.2241, 0.6703], ["Be", 0.4896, 0.1633, 0.5262], ["O", 0.8792, 0.3533, 0.4693], ["O", 0.6646, 0.6064, 0.9632], ["O", 0.3095, 0.849, 0.6297], ["O", 0.673, 0.7462, 0.5555], ["O", 0.4188, 0.433, 0.8825], ["Be", 0.5209, 0.7013, 0.6545], ["O", 0.0109, 0.501, 0.8809], ["O", 0.5489, 0.409, 0.5878], ["O", 0.6191, 0.6254, 0.6662], ["O", 0.4088, 0.1589, 0.9479]]}, "structure_after_r2scan": {"lattice_angstrom": [[12.219, 0.0, 0.0], [0.0, 12.219, 0.0], [0.0, 0.0, 33.553]], "sites_fractional": [["In", 0.034, 0.0049, 0.4676], ["In", 0.2564, 0.2006, 0.4825], ["In", 0.9838, 0.4661, 0.4528], ["In", 0.2617, 0.7594, 0.459], ["In", 0.4907, 0.9966, 0.4617], ["In", 0.7625, 0.2433, 0.4337], ["In", 0.5055, 0.5261, 0.4596], ["In", 0.7411, 0.7406, 0.4362], ["As", 0.1385, 0.3612, 0.4137], ["As", 0.3662, 0.1251, 0.4167], ["As", 0.1244, 0.8716, 0.4141], ["As", 0.376, 0.632, 0.4098], ["As", 0.6112, 0.3797, 0.4117], ["As", 0.9025, 0.1036, 0.4058], ["As", 0.6161, 0.8899, 0.4056], ["As", 0.8835, 0.6128, 0.4071], ["In", 0.011, 0.2578, 0.3645], ["In", 0.2485, 0.0002, 0.3667], ["In", 0.0028, 0.751, 0.364], ["In", 0.243, 0.4951, 0.3665], ["In", 0.4903, 0.2456, 0.3662], ["In", 0.7551, 0.0026, 0.3625], ["In", 0.4987, 0.7518, 0.3629], ["In", 0.7449, 0.4952, 0.3634], ["As", 0.125, 0.125, 0.3186], ["As", 0.375, 0.375, 0.3186], ["As", 0.125, 0.625, 0.3186], ["As", 0.375, 0.875, 0.3186], ["As", 0.625, 0.125, 0.3186], ["As", 0.875, 0.375, 0.3186], ["As", 0.625, 0.625, 0.3186], ["As", 0.875, 0.875, 0.3186], ["In", 0.0, 0.0, 0.2731], ["In", 0.25, 0.25, 0.2731], ["In", 0.0, 0.5, 0.2731], ["In", 0.25, 0.75, 0.2731], ["In", 0.5, 0.0, 0.2731], ["In", 0.75, 0.25, 0.2731], ["In", 0.5, 0.5, 0.2731], ["In", 0.75, 0.75, 0.2731], ["As", 0.125, 0.375, 0.2276], ["As", 0.375, 0.125, 0.2276], ["As", 0.125, 0.875, 0.2276], ["As", 0.375, 0.625, 0.2276], ["As", 0.625, 0.375, 0.2276], ["As", 0.875, 0.125, 0.2276], ["As", 0.625, 0.875, 0.2276], ["As", 0.875, 0.625, 0.2276], ["In", 0.0, 0.25, 0.1821], ["In", 0.25, 0.0, 0.1821], ["In", 0.0, 0.75, 0.1821], ["In", 0.25, 0.5, 0.1821], ["In", 0.5, 0.25, 0.1821], ["In", 0.75, 0.0, 0.1821], ["In", 0.5, 0.75, 0.1821], ["In", 0.75, 0.5, 0.1821], ["As", 0.125, 0.125, 0.1366], ["As", 0.375, 0.375, 0.1366], ["As", 0.125, 0.625, 0.1366], ["As", 0.375, 0.875, 0.1366], ["As", 0.625, 0.125, 0.1366], ["As", 0.875, 0.375, 0.1366], ["As", 0.625, 0.625, 0.1366], ["As", 0.875, 0.875, 0.1366], ["In", 0.986, 0.0118, 0.0926], ["In", 0.2482, 0.2517, 0.0893], ["In", 0.0039, 0.496, 0.0907], ["In", 0.2627, 0.7385, 0.0913], ["In", 0.505, 0.9922, 0.09], ["In", 0.7431, 0.2591, 0.0919], ["In", 0.4997, 0.5011, 0.0914], ["In", 0.7479, 0.757, 0.0882], ["As", 0.1153, 0.3696, 0.0416], ["As", 0.3757, 0.1154, 0.0481], ["As", 0.1295, 0.8824, 0.058], ["As", 0.3872, 0.62, 0.0407], ["As", 0.6271, 0.3845, 0.0443], ["As", 0.8675, 0.1421, 0.0451], ["As", 0.6234, 0.8768, 0.0354], ["As", 0.8831, 0.6285, 0.0463], ["In", 0.0169, 0.2125, 0.9922], ["In", 0.2081, 0.0183, 0.0068], ["In", 0.0274, 0.7548, 0.0105], ["In", 0.2749, 0.4668, 0.0015], ["In", 0.4871, 0.2565, 0.006], ["In", 0.7181, 0.0536, 0.9975], ["In", 0.5389, 0.7112, 0.9881], ["In", 0.757, 0.5131, 0.9997], ["O", 0.5396, 0.3595, 0.7886], ["Ge", 0.2943, 0.5709, 0.5346], ["Be", 0.4505, 0.4264, 0.7714], ["Ge", 0.1503, 0.6337, 0.7256], ["Be", 0.7096, 0.1305, 0.7146], ["Be", 0.6862, 0.5218, 0.9237], ["Be", 0.5299, 0.857, 0.6026], ["O", 0.1085, 0.1578, 0.5824], ["Be", 0.4537, 0.9391, 0.6826], ["Ge", 0.3041, 0.3379, 0.828], ["Ge", 0.8833, 0.2536, 0.803], ["O", 0.0356, 0.7813, 0.6351], ["Be", 0.467, 0.3307, 0.6552], ["Be", 0.9195, 0.4777, 0.9283], ["Ge", 0.7134, 0.7317, 0.8752], ["Ge", 0.5518, 0.911, 0.8864], ["Be", 0.617, 0.8386, 0.6609], ["Ge", 0.6101, 0.7651, 0.5079], ["O", 0.9341, 0.2699, 0.8558], ["O", 0.1964, 0.733, 0.6892], ["O", 0.7509, 0.299, 0.7952], ["Ge", 0.5401, 0.8131, 0.8042], ["O", 0.0658, 0.3716, 0.5827], ["Be", 0.2503, 0.9891, 0.5291], ["O", 0.7322, 0.9965, 0.5405], ["Ge", 0.2912, 0.488, 0.6234], ["Be", 0.508, 0.0405, 0.7891], ["Be", 0.6046, 0.2573, 0.6869], ["N", 0.2902, 0.4541, 0.5703], ["O", 0.3952, 0.2477, 0.5229], ["Ge", 0.3118, 0.8434, 0.8541], ["O", 0.5193, 0.7773, 0.6368], ["Be", 0.9919, 0.7126, 0.6733], ["O", 0.752, 0.594, 0.6137], ["Be", 0.8036, 0.9221, 0.5106], ["O", 0.9925, 0.2369, 0.5226], ["O", 0.4969, 0.6964, 0.7799], ["Be", 0.048, 0.478, 0.669], ["O", 0.1132, 0.1151, 0.8833], ["O", 0.65, 0.9161, 0.6128], ["Be", 0.7832, 0.7821, 0.7055], ["O", 0.8929, 0.0591, 0.8727], ["O", 0.6916, 0.2675, 0.5426], ["N", 0.3286, 0.206, 0.8444], ["O", 0.3713, 0.6074, 0.6299], ["Be", 0.9655, 0.5832, 0.5421], ["Ge", 0.9469, 0.7909, 0.8313], ["O", 0.5207, 0.235, 0.8993], ["O", 0.7941, 0.5468, 0.6844], ["O", 0.6204, 0.6561, 0.4731], ["O", 0.0379, 0.6013, 0.58], ["O", 0.2746, 0.6884, 0.5674], ["Ge", 0.4146, 0.6451, 0.7421], ["O", 0.3557, 0.3326, 0.9763], ["O", 0.0058, 0.5188, 0.9592], ["O", 0.5996, 0.4074, 0.9178], ["Be", 0.3224, 0.7126, 0.6089], ["O", 0.9571, 0.476, 0.6343], ["O", 0.0277, 0.0253, 0.9868], ["O", 0.4717, 0.0044, 0.9139], ["O", 0.4157, 0.701, 0.695], ["Be", 0.8321, 0.0291, 0.77], ["Be", 0.9942, 0.6007, 0.8705], ["O", 0.7236, 0.822, 0.7426], ["Be", 0.0541, 0.7197, 0.5913], ["Ge", 0.0894, 0.9668, 0.7813], ["O", 0.7182, 0.5971, 0.8863], ["N", 0.1719, 0.4013, 0.8526], ["Ge", 0.7362, 0.6134, 0.5618], ["Be", 0.1964, 0.7637, 0.5384], ["O", 0.6792, 0.4887, 0.5455], ["Be", 0.973, 0.8716, 0.549], ["O", 0.1928, 0.2879, 0.9263], ["Be", 0.4878, 0.3609, 0.897], ["Be", 0.8902, 0.2488, 0.4969], ["Be", 0.2748, 0.2298, 0.959], ["O", 0.7847, 0.1178, 0.5984], ["Be", 0.0377, 0.2532, 0.6773], ["Ge", 0.6481, 0.267, 0.924], ["O", 0.0187, 0.9151, 0.9118], ["O", 0.2542, 0.7601, 0.8204], ["O", 0.881, 0.7542, 0.7872], ["Be", 0.3386, 0.9179, 0.6047], ["Be", 0.0662, 0.2586, 0.6098], ["O", 0.1552, 0.5023, 0.6384], ["O", 0.3837, 0.0242, 0.5147], ["O", 0.8017, 0.941, 0.8053], ["O", 0.7457, 0.0308, 0.7362], ["Be", 0.8885, 0.2137, 0.8975], ["N", 0.1506, 0.0733, 0.5072], ["O", 0.3381, 0.4271, 0.7913], ["Be", 0.057, 0.4904, 0.6034], ["O", 0.2719, 0.9813, 0.8579], ["N", 0.9893, 0.3601, 0.7928], ["N", 0.4647, 0.8462, 0.8497], ["O", 0.5759, 0.9254, 0.6936], ["Ge", 0.0339, 0.0077, 0.8699], ["Be", 0.7731, 0.8215, 0.7838], ["Ge", 0.7944, 0.9617, 0.857], ["O", 0.3479, 0.8963, 0.7024], ["O", 0.0212, 0.6801, 0.9053], ["N", 0.0008, 0.4873, 0.5127], ["O", 0.076, 0.8012, 0.5561], ["O", 0.0347, 0.149, 0.7037], ["O", 0.6733, 0.7716, 0.8245], ["Ge", 0.8175, 0.4803, 0.6385], ["Be", 0.6501, 0.9276, 0.734], ["Be", 0.2175, 0.1026, 0.5936], ["O", 0.8983, 0.7318, 0.7015], ["O", 0.801, 0.4656, 0.9421], ["O", 0.1415, 0.9388, 0.6833], ["O", 0.8894, 0.8964, 0.5884], ["O", 0.256, 0.9925, 0.5777], ["O", 0.3841, 0.0343, 0.7865], ["O", 0.9241, 0.9658, 0.6608], ["O", 0.7664, 0.2293, 0.9034], ["Be", 0.3221, 0.7825, 0.6821], ["O", 0.2853, 0.9312, 0.9602], ["O", 0.9277, 0.5545, 0.753], ["Be", 0.26, 0.2691, 0.6415], ["O", 0.6272, 0.8039, 0.9098], ["O", 0.7995, 0.1542, 0.4909], ["O", 0.1844, 0.1756, 0.9877], ["Be", 0.1596, 0.8243, 0.6565], ["O", 0.9958, 0.6521, 0.8305], ["O", 0.4669, 0.5113, 0.7354], ["Ge", 0.027, 0.3832, 0.8448], ["Ge", 0.0676, 0.369, 0.5307], ["O", 0.3081, 0.1728, 0.6164], ["O", 0.3457, 0.3687, 0.6476], ["Be", 0.3585, 0.0129, 0.9375], ["Ge", 0.279, 0.7866, 0.9483], ["O", 0.8112, 0.0091, 0.9492], ["Be", 0.9703, 0.6572, 0.7789], ["Ge", 0.94, 0.9566, 0.9557], ["O", 0.5037, 0.2078, 0.6544], ["Be", 0.9561, 0.792, 0.9151], ["O", 0.9285, 0.9244, 0.5101], ["N", 0.4145, 0.5008, 0.511], ["Ge", 0.6185, 0.2468, 0.7817], ["O", 0.7135, 0.76, 0.6689], ["O", 0.5131, 0.1187, 0.5741], ["O", 0.0845, 0.7071, 0.7642], ["O", 0.2529, 0.7849, 0.8975], ["Ge", 0.8106, 0.2242, 0.6333], ["O", 0.0333, 0.5981, 0.6891], ["O", 0.4931, 0.8431, 0.4988], ["N", 0.8486, 0.8151, 0.875], ["O", 0.5831, 0.129, 0.8058], ["O", 0.154, 0.0875, 0.7967], ["Ge", 0.6913, 0.1348, 0.5249], ["Be", 0.0976, 0.207, 0.9126], ["Be", 0.2338, 0.9185, 0.717], ["Be", 0.0778, 0.1481, 0.5388], ["O", 0.2221, 0.5175, 0.934], ["O", 0.6627, 0.9951, 0.8718], ["O", 0.195, 0.8878, 0.7598], ["O", 0.5693, 0.1141, 0.4992], ["O", 0.4137, 0.7462, 0.9513], ["Be", 0.8964, 0.603, 0.7099], ["N", 0.7525, 0.3588, 0.6166], ["O", 0.6168, 0.2075, 0.7304], ["Be", 0.2059, 0.7618, 0.7793], ["O", 0.4313, 0.8682, 0.5744], ["O", 0.6256, 0.1952, 0.9708], ["Ge", 0.019, 0.4384, 0.748], ["Ge", 0.4046, 0.3804, 0.545], ["O", 0.9822, 0.9644, 0.7457], ["O", 0.4223, 0.9881, 0.6381], ["O", 0.0092, 0.3786, 0.7004], ["Be", 0.545, 0.4922, 0.6969], ["Ge", 0.7641, 0.9768, 0.5935], ["O", 0.1906, 0.3395, 0.5066], ["O", 0.1511, 0.4953, 0.7432], ["O", 0.5569, 0.3761, 0.682], ["O", 0.1408, 0.2726, 0.6488], ["Ge", 0.289, 0.0852, 0.8195], ["Ge", 0.4458, 0.1192, 0.6192], ["Be", 0.4472, 0.1383, 0.9096], ["Ge", 0.6552, 0.3723, 0.5753], ["N", 0.1673, 0.7095, 0.9736], ["Ge", 0.2378, 0.4042, 0.9009], ["O", 0.9018, 0.1235, 0.7879], ["O", 0.9495, 0.2396, 0.6378], ["O", 0.9819, 0.227, 0.9309], ["Ge", 0.0176, 0.0129, 0.6961], ["O", 0.2691, 0.8553, 0.5146], ["Ge", 0.1049, 0.6083, 0.9421], ["O", 0.2778, 0.6638, 0.7547], ["O", 0.2059, 0.6482, 0.5022], ["O", 0.9261, 0.811, 0.9624], ["O", 0.7306, 0.835, 0.4911], ["O", 0.5662, 0.9289, 0.7756], ["Be", 0.9502, 0.8817, 0.6302], ["Be", 0.4016, 0.8911, 0.5307], ["O", 0.8556, 0.6498, 0.5387], ["Be", 0.6953, 0.6361, 0.6641], ["N", 0.0387, 0.9093, 0.829], ["O", 0.7287, 0.1977, 0.6748], ["Be", 0.459, 0.1278, 0.5321], ["O", 0.8752, 0.3349, 0.4643], ["O", 0.6406, 0.5936, 0.965], ["O", 0.2787, 0.8159, 0.6318], ["O", 0.634, 0.7169, 0.556], ["O", 0.3741, 0.4036, 0.8819], ["Be", 0.4863, 0.6665, 0.6571], ["O", 0.972, 0.4799, 0.8816], ["O", 0.5116, 0.3694, 0.5829], ["O", 0.5794, 0.586, 0.67], ["O", 0.3549, 0.1376, 0.9411]]}, "definitions": "The barrier for holes is the channel's valence edge less the insulator's, and that for electrons is the insulator's conduction edge less the channel's. By our own rule, the glass's valence edge passes over one filled level for every 20 anions, which in oxides usually puts it 0.2 to 0.7 eV under the highest, and with nitrogen can put it further. Its conduction edge passes over up to as many empty levels that are spread over fewer than ten atoms.", "run_times": ["r²SCAN and HSE06 on the channel's crystal in our DFT code (8 atoms): 52 s on 16 vCPUs (AMD EPYC).", "melt, quench and vibrations of the glass with PET-MAD, 6 runs (133 atoms): 1,301 to 3,089 s each on 4 vCPUs (AMD EPYC, Intel Xeon).", "r²SCAN relaxation of the glass in our DFT code, 6 runs (133 atoms): 210 to 521 s each on 16 vCPUs (AMD EPYC, Intel Xeon).", "levels of the glass in our DFT code, once with HSE06 and twice with dielectric-dependent PBE0, 6 runs (133 atoms): 269 to 486 s each on 16 vCPUs (AMD EPYC, Intel Xeon).", "melt and quench of the insulator on the channel with PET-MAD, 10 runs (298 atoms): 1,606 to 2,785 s each on 16 vCPUs (AMD EPYC).", "r²SCAN relaxation of the stack in our DFT code, 10 runs (298 atoms): 265 to 815 s each on 16 vCPUs (AMD EPYC, Intel Xeon)."]}